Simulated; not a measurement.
{"material": "amorphous Nb₀.₈Ti₀.₂O₂.₄ on Si", "family": "amorphous insulators on silicon, germanium and other cubic channels", "design": {"channel": "Si", "host": "Nb", "guest": "Ti", "share": 0.2, "nitrogen": 0}, "what": "one periodic stack of amorphous Nb₀.₈Ti₀.₂O₂.₄ and Si(001), with two interfaces", "formula": "Nb28Ti7O100Si88", "method": "A stack is periodic, with two abrupt interfaces on Si(001), and has no native oxide, interlayer, hydrogen or fixed charge. The insulator has just enough extra anions to take the electrons of the faces' cut bonds. The insulator was melted and quenched between the faces by the learned potential PET-MAD, with every mass set to 25 u, under restraints that keep the channel whole, its back bonds free of anions, the anions apart and the film unpolarised. Then r²SCAN relaxed it for up to about eight steps at one k-point, with the channel's inner planes held, and lined up the two sides by the potentials at their atoms. The insulator's edges are medians over 6 cells of the glass alone, which PET-MAD quenched and r²SCAN relaxed. They are from PBE0 with 1/ε∞ of exact exchange, in one snapshot of PET-MAD's zero-point and 300 K vibrations. The channel's edges are HSE06's at r²SCAN's lattice, with the valence edge raised as spin–orbit coupling raises r²SCAN's. The code is our DFT code, but for the channel's lattice and spin–orbit shift and the glass's ε∞, which are VASP's.", "check_against_measurements": {"summary": "This method failed its check, against internal photoemission from one group on 12 channels and photoemission from seven groups on silicon. Between channels, a change in the insulator's conduction edge over the channel's valence edge was 0.68 eV off (root mean square), where 0.5 was allowed and predicting no change gives 0.70. A change of insulator was 0.69 eV off for electrons, against 0.64, and 0.87 for holes, against 0.92. Without silica, both were about twice as far off as predicting no change. Against internal photoemission, the conduction edges of insulators other than silica lay 0.5 eV too low on silicon, on average, and 0.5 eV too high on germanium. Barriers for holes were 0.7 eV too high on average, and Al₂O₃'s and HfO₂'s on silicon 0.9 to 2.3 eV too high. Nine of the alloy channels weren't compared, SiGe among them. The channel's gap, which the barrier for electrons subtracts, is unchecked, as are the density, the permittivity and the bonds.", "properties": {}}, "caveats": ["The potential feels no long-range field, and it sets where the ions near the interface end up, and so the interface's dipole. Melting eight pairs again in r²SCAN moved their mean barriers by up to 0.7 eV, and the standard errors leave that out.", "A stack has a gap if r²SCAN gives it over 0.3 eV at its one k-point. The others are averaged in, and the mean is unsound if they are the majority.", "By our own rule, a cell is partly crystallised if its cations' strongest Bragg peak is over half a perfect crystal's. Glassy ones have 0.15 to 0.4 of it, and some lie between.", "The hybrid's gaps of these glasses can miss those of real films by about 2 eV either way. Silica's is 9.9 eV against a measured 8.9 (Afanas'ev and Stesmans, 2000)."], "this_stack": {"electron_barrier_ev": null, "hole_barrier_ev": null, "r2scan_gap_at_one_k_point_ev": 0.009}, "mean_of_all_stacks": {"electron_barrier_ev": null, "hole_barrier_ev": null, "percent_with_a_gap": 40.0}, "partly_crystallised": false, "strongest_bragg_peak_of_the_cations": 0.241, "mean_atom_of_the_channel_faces": {"bonds_to_insulator_anions": 2.062, "bonds_to_insulator_cations": 0.0, "bonds_along_the_face": 0.0, "share_with_under_four_bonds": 0.0}, "largest_force_left_ev_angstrom": 0.102, "quench_ps": 13.8, "structure_from_learned_potential": {"lattice_angstrom": [[10.88, 0.0, 0.0], [0.0, 10.88, 0.0], [0.0, 0.0, 36.488]], "sites_fractional": [["Si", 0.0302, 0.0311, 0.3745], ["Si", 0.22, 0.2518, 0.3728], ["Si", 0.9749, 0.4839, 0.37], ["Si", 0.2723, 0.7925, 0.3765], ["Si", 0.4897, 0.9791, 0.3613], ["Si", 0.7625, 0.2848, 0.3757], ["Si", 0.5302, 0.5122, 0.377], ["Si", 0.7375, 0.7173, 0.3939], ["Si", 0.1149, 0.3785, 0.332], ["Si", 0.3712, 0.1381, 0.3358], ["Si", 0.1289, 0.8856, 0.3361], ["Si", 0.3747, 0.626, 0.3424], ["Si", 0.6298, 0.3843, 0.3342], ["Si", 0.8695, 0.1279, 0.3404], ["Si", 0.6365, 0.8565, 0.3333], ["Si", 0.8638, 0.6381, 0.3379], ["Si", 0.9929, 0.2448, 0.2982], ["Si", 0.2531, 0.0061, 0.2978], ["Si", 0.0003, 0.7533, 0.3004], ["Si", 0.2529, 0.5046, 0.3002], ["Si", 0.5025, 0.2552, 0.2987], ["Si", 0.7518, 0.9994, 0.2998], ["Si", 0.497, 0.7427, 0.2991], ["Si", 0.7544, 0.5077, 0.2977], ["Si", 0.125, 0.125, 0.2609], ["Si", 0.375, 0.375, 0.2609], ["Si", 0.125, 0.625, 0.2609], ["Si", 0.375, 0.875, 0.2609], ["Si", 0.625, 0.125, 0.2609], ["Si", 0.875, 0.375, 0.2609], ["Si", 0.625, 0.625, 0.2609], ["Si", 0.875, 0.875, 0.2609], ["Si", 0.0, 0.0, 0.2236], ["Si", 0.25, 0.25, 0.2236], ["Si", 0.0, 0.5, 0.2236], ["Si", 0.25, 0.75, 0.2236], ["Si", 0.5, 0.0, 0.2236], ["Si", 0.75, 0.25, 0.2236], ["Si", 0.5, 0.5, 0.2236], ["Si", 0.75, 0.75, 0.2236], ["Si", 0.125, 0.375, 0.1864], ["Si", 0.375, 0.125, 0.1864], ["Si", 0.125, 0.875, 0.1864], ["Si", 0.375, 0.625, 0.1864], ["Si", 0.625, 0.375, 0.1864], ["Si", 0.875, 0.125, 0.1864], ["Si", 0.625, 0.875, 0.1864], ["Si", 0.875, 0.625, 0.1864], ["Si", 0.0, 0.25, 0.1491], ["Si", 0.25, 0.0, 0.1491], ["Si", 0.0, 0.75, 0.1491], ["Si", 0.25, 0.5, 0.1491], ["Si", 0.5, 0.25, 0.1491], ["Si", 0.75, 0.0, 0.1491], ["Si", 0.5, 0.75, 0.1491], ["Si", 0.75, 0.5, 0.1491], ["Si", 0.125, 0.125, 0.1118], ["Si", 0.375, 0.375, 0.1118], ["Si", 0.125, 0.625, 0.1118], ["Si", 0.375, 0.875, 0.1118], ["Si", 0.625, 0.125, 0.1118], ["Si", 0.875, 0.375, 0.1118], ["Si", 0.625, 0.625, 0.1118], ["Si", 0.875, 0.875, 0.1118], ["Si", 0.9976, 0.0027, 0.0729], ["Si", 0.2503, 0.2522, 0.074], ["Si", 0.9943, 0.5034, 0.0753], ["Si", 0.2483, 0.7563, 0.0744], ["Si", 0.4932, 0.0024, 0.0741], ["Si", 0.7524, 0.2502, 0.0743], ["Si", 0.4972, 0.499, 0.0745], ["Si", 0.748, 0.7547, 0.0752], ["Si", 0.1203, 0.38, 0.0393], ["Si", 0.3708, 0.1266, 0.0347], ["Si", 0.1293, 0.884, 0.0354], ["Si", 0.3693, 0.6259, 0.0384], ["Si", 0.6286, 0.3769, 0.038], ["Si", 0.8733, 0.1291, 0.0345], ["Si", 0.6203, 0.8771, 0.0385], ["Si", 0.8733, 0.6324, 0.0382], ["Si", 0.0156, 0.2489, 0.999], ["Si", 0.2202, 0.0342, 0.9942], ["Si", 0.0195, 0.7377, 0.0021], ["Si", 0.2182, 0.5269, 0.0025], ["Si", 0.5264, 0.2302, 0.0019], ["Si", 0.7239, 0.0169, 0.0003], ["Si", 0.515, 0.7292, 0.0032], ["Si", 0.728, 0.5278, 0.002], ["O", 0.8594, 0.6905, 0.6903], ["O", 0.8523, 0.6801, 0.4196], ["O", 0.7287, 0.0334, 0.4676], ["O", 0.2483, 0.521, 0.7723], ["Nb", 0.9025, 0.8569, 0.6882], ["O", 0.4975, 0.0257, 0.7228], ["O", 0.6897, 0.2622, 0.4142], ["O", 0.789, 0.481, 0.9641], ["O", 0.1165, 0.1418, 0.9894], ["O", 0.2683, 0.4628, 0.965], ["Nb", 0.6664, 0.3336, 0.7341], ["O", 0.1833, 0.8696, 0.5764], ["O", 0.3621, 0.0938, 0.7877], ["O", 0.3052, 0.7542, 0.5122], ["Nb", 0.6573, 0.9815, 0.7403], ["O", 0.3667, 0.606, 0.4474], ["Nb", 0.0512, 0.0257, 0.8397], ["O", 0.0068, 0.5138, 0.7391], ["Nb", 0.1298, 0.7536, 0.8757], ["O", 0.2198, 0.7855, 0.4193], ["O", 0.4344, 0.5676, 0.8103], ["O", 0.7293, 0.7205, 0.9347], ["Nb", 0.266, 0.9279, 0.5322], ["O", 0.5186, 0.6851, 0.896], ["O", 0.7644, 0.9458, 0.9639], ["Nb", 0.7892, 0.1851, 0.4908], ["O", 0.1337, 0.9438, 0.8867], ["Nb", 0.8779, 0.4077, 0.9241], ["O", 0.1537, 0.6026, 0.8462], ["O", 0.048, 0.5359, 0.4051], ["O", 0.7686, 0.452, 0.7109], ["O", 0.1169, 0.6296, 0.9899], ["Nb", 0.4048, 0.4303, 0.7752], ["O", 0.2642, 0.1331, 0.7051], ["O", 0.1515, 0.5303, 0.4689], ["O", 0.4107, 0.4309, 0.8979], ["O", 0.6273, 0.6141, 0.3939], ["O", 0.9895, 0.7402, 0.9013], ["O", 0.2176, 0.0894, 0.8444], ["O", 0.9377, 0.2639, 0.4769], ["O", 0.9988, 0.9603, 0.4125], ["Nb", 0.3854, 0.1467, 0.7402], ["O", 0.9914, 0.0659, 0.5936], ["O", 0.0031, 0.1326, 0.6921], ["O", 0.783, 0.8023, 0.8747], ["Ti", 0.9821, 0.0877, 0.7433], ["O", 0.8089, 0.1523, 0.536], ["O", 0.6622, 0.3067, 0.4874], ["O", 0.6818, 0.8361, 0.4175], ["O", 0.4699, 0.3212, 0.8105], ["Nb", 0.1363, 0.2147, 0.6733], ["O", 0.2596, 0.9981, 0.9525], ["Nb", 0.6896, 0.6669, 0.8834], ["O", 0.017, 0.2425, 0.7583], ["O", 0.9638, 0.8845, 0.6425], ["O", 0.7374, 0.5882, 0.7705], ["O", 0.1976, 0.2871, 0.4769], ["Nb", 0.3351, 0.767, 0.4629], ["O", 0.417, 0.3771, 0.4759], ["O", 0.0404, 0.4125, 0.8065], ["O", 0.7568, 0.9375, 0.6957], ["O", 0.1675, 0.7514, 0.7701], ["O", 0.0238, 0.7752, 0.4728], ["O", 0.4799, 0.2981, 0.7358], ["Nb", 0.847, 0.8414, 0.9277], ["Nb", 0.984, 0.6129, 0.4512], ["Nb", 0.0996, 0.1789, 0.5856], ["Nb", 0.3505, 0.209, 0.8312], ["O", 0.4802, 0.8614, 0.4613], ["O", 0.2109, 0.8291, 0.6553], ["Nb", 0.1122, 0.3879, 0.7584], ["O", 0.2541, 0.3429, 0.4073], ["O", 0.0243, 0.0446, 0.4863], ["O", 0.185, 0.1003, 0.5415], ["O", 0.7789, 0.5212, 0.8911], ["O", 0.5019, 0.1367, 0.4527], ["Nb", 0.0812, 0.2075, 0.5019], ["O", 0.0192, 0.4331, 0.8931], ["O", 0.6875, 0.1894, 0.7132], ["O", 0.2724, 0.2974, 0.7663], ["O", 0.0693, 0.0172, 0.7848], ["O", 0.1963, 0.0827, 0.6318], ["Nb", 0.2992, 0.6931, 0.8005], ["Nb", 0.5823, 0.6662, 0.7831], ["Nb", 0.5486, 0.2964, 0.4485], ["O", 0.2423, 0.3379, 0.8457], ["O", 0.6188, 0.0588, 0.7862], ["O", 0.476, 0.2902, 0.9638], ["Nb", 0.1339, 0.9176, 0.6241], ["O", 0.9767, 0.3258, 0.9629], ["O", 0.6463, 0.8212, 0.7567], ["O", 0.7055, 0.1856, 0.8499], ["O", 0.3901, 0.8876, 0.3824], ["O", 0.4274, 0.7625, 0.7742], ["O", 0.4167, 0.1505, 0.8729], ["Ti", 0.843, 0.1372, 0.8781], ["O", 0.8764, 0.0566, 0.828], ["O", 0.624, 0.1242, 0.9898], ["O", 0.1291, 0.14, 0.3867], ["O", 0.8753, 0.3806, 0.3844], ["O", 0.7351, 0.2997, 0.7791], ["O", 0.9111, 0.7393, 0.7619], ["O", 0.033, 0.8441, 0.8305], ["O", 0.0474, 0.2885, 0.5477], ["O", 0.5336, 0.5138, 0.75], ["Ti", 0.0738, 0.921, 0.4565], ["O", 0.1022, 0.2926, 0.6278], ["Ti", 0.0327, 0.8363, 0.7767], ["O", 0.5753, 0.0404, 0.3937], ["Nb", 0.6001, 0.9693, 0.4399], ["O", 0.2842, 0.7943, 0.8394], ["O", 0.4905, 0.4168, 0.4097], ["O", 0.6132, 0.6203, 0.9937], ["Nb", 0.2762, 0.0481, 0.9002], ["O", 0.9611, 0.8054, 0.9671], ["O", 0.236, 0.9348, 0.4759], ["O", 0.4105, 0.9702, 0.5438], ["O", 0.8943, 0.5275, 0.4796], ["O", 0.0124, 0.9148, 0.7249], ["Nb", 0.3482, 0.3494, 0.9334], ["Nb", 0.8572, 0.5914, 0.734], ["O", 0.8642, 0.9991, 0.9029], ["Ti", 0.1087, 0.4389, 0.8504], ["O", 0.4046, 0.9335, 0.8996], ["Nb", 0.2796, 0.4409, 0.4503], ["O", 0.8274, 0.0572, 0.7571], ["O", 0.0089, 0.1665, 0.8697], ["O", 0.1463, 0.3499, 0.7035], ["O", 0.2488, 0.2124, 0.9189], ["O", 0.4509, 0.7828, 0.9664], ["Ti", 0.7454, 0.1468, 0.8046], ["O", 0.8057, 0.2652, 0.9119], ["Ti", 0.4067, 0.7776, 0.9185], ["O", 0.2476, 0.724, 0.9124], ["O", 0.6352, 0.6793, 0.8299]]}, "structure_after_r2scan": {"lattice_angstrom": [[10.88, 0.0, 0.0], [0.0, 10.88, 0.0], [0.0, 0.0, 36.488]], "sites_fractional": [["Si", 0.0333, 0.0219, 0.3741], ["Si", 0.2198, 0.2437, 0.3714], ["Si", 0.9788, 0.4788, 0.3697], ["Si", 0.275, 0.7878, 0.3757], ["Si", 0.4894, 0.9767, 0.3607], ["Si", 0.766, 0.2806, 0.3737], ["Si", 0.5306, 0.5041, 0.3776], ["Si", 0.753, 0.6921, 0.3956], ["Si", 0.1167, 0.3746, 0.3313], ["Si", 0.3724, 0.1359, 0.3356], ["Si", 0.1313, 0.8808, 0.3355], ["Si", 0.375, 0.6196, 0.3436], ["Si", 0.6295, 0.3805, 0.3341], ["Si", 0.8711, 0.1213, 0.3409], ["Si", 0.6281, 0.8621, 0.3283], ["Si", 0.8648, 0.6368, 0.3394], ["Si", 0.9918, 0.2421, 0.2981], ["Si", 0.2535, 0.0045, 0.2976], ["Si", 0.9992, 0.7521, 0.3004], ["Si", 0.253, 0.503, 0.2999], ["Si", 0.5022, 0.2536, 0.2982], ["Si", 0.7533, 0.001, 0.2985], ["Si", 0.4918, 0.7371, 0.2983], ["Si", 0.7535, 0.5073, 0.2983], ["Si", 0.125, 0.125, 0.2609], ["Si", 0.375, 0.375, 0.2609], ["Si", 0.125, 0.625, 0.2609], ["Si", 0.375, 0.875, 0.2609], ["Si", 0.625, 0.125, 0.2609], ["Si", 0.875, 0.375, 0.2609], ["Si", 0.625, 0.625, 0.2609], ["Si", 0.875, 0.875, 0.2609], ["Si", 0.0, 0.0, 0.2236], ["Si", 0.25, 0.25, 0.2236], ["Si", 0.0, 0.5, 0.2236], ["Si", 0.25, 0.75, 0.2236], ["Si", 0.5, 0.0, 0.2236], ["Si", 0.75, 0.25, 0.2236], ["Si", 0.5, 0.5, 0.2236], ["Si", 0.75, 0.75, 0.2236], ["Si", 0.125, 0.375, 0.1864], ["Si", 0.375, 0.125, 0.1864], ["Si", 0.125, 0.875, 0.1864], ["Si", 0.375, 0.625, 0.1864], ["Si", 0.625, 0.375, 0.1864], ["Si", 0.875, 0.125, 0.1864], ["Si", 0.625, 0.875, 0.1864], ["Si", 0.875, 0.625, 0.1864], ["Si", 0.0, 0.25, 0.1491], ["Si", 0.25, 0.0, 0.1491], ["Si", 0.0, 0.75, 0.1491], ["Si", 0.25, 0.5, 0.1491], ["Si", 0.5, 0.25, 0.1491], ["Si", 0.75, 0.0, 0.1491], ["Si", 0.5, 0.75, 0.1491], ["Si", 0.75, 0.5, 0.1491], ["Si", 0.125, 0.125, 0.1118], ["Si", 0.375, 0.375, 0.1118], ["Si", 0.125, 0.625, 0.1118], ["Si", 0.375, 0.875, 0.1118], ["Si", 0.625, 0.125, 0.1118], ["Si", 0.875, 0.375, 0.1118], ["Si", 0.625, 0.625, 0.1118], ["Si", 0.875, 0.875, 0.1118], ["Si", 0.0005, 0.9997, 0.073], ["Si", 0.2536, 0.2488, 0.0742], ["Si", 0.9961, 0.5011, 0.0752], ["Si", 0.2523, 0.7521, 0.0744], ["Si", 0.4973, 0.9982, 0.0736], ["Si", 0.7551, 0.2466, 0.0741], ["Si", 0.5007, 0.4953, 0.0744], ["Si", 0.751, 0.7512, 0.0746], ["Si", 0.1223, 0.3747, 0.0399], ["Si", 0.3755, 0.1238, 0.0343], ["Si", 0.1329, 0.8794, 0.0357], ["Si", 0.3727, 0.6204, 0.038], ["Si", 0.6314, 0.3721, 0.0374], ["Si", 0.8759, 0.1232, 0.0339], ["Si", 0.623, 0.8712, 0.0371], ["Si", 0.8754, 0.6277, 0.0368], ["Si", 0.0222, 0.2407, 0.9998], ["Si", 0.2257, 0.028, 0.9954], ["Si", 0.0266, 0.7315, 0.0022], ["Si", 0.2209, 0.5189, 0.0031], ["Si", 0.5323, 0.2242, 0.001], ["Si", 0.7279, 0.0105, 0.9992], ["Si", 0.5201, 0.7197, 0.0024], ["Si", 0.7321, 0.5194, 0.0007], ["O", 0.8807, 0.6599, 0.6844], ["O", 0.8515, 0.6493, 0.4259], ["O", 0.7528, 0.0218, 0.4633], ["O", 0.2803, 0.5059, 0.7718], ["Nb", 0.9439, 0.8224, 0.6947], ["O", 0.5258, 0.0046, 0.7224], ["O", 0.6947, 0.2561, 0.4125], ["O", 0.7914, 0.4664, 0.9629], ["O", 0.1225, 0.1349, 0.9881], ["O", 0.2694, 0.4512, 0.9658], ["Nb", 0.6933, 0.3069, 0.734], ["O", 0.2202, 0.8418, 0.5788], ["O", 0.3938, 0.0759, 0.7891], ["O", 0.3384, 0.734, 0.5109], ["Nb", 0.6884, 0.9615, 0.738], ["O", 0.372, 0.5966, 0.4443], ["Nb", 0.0717, 0.0089, 0.8394], ["O", 0.0374, 0.4927, 0.7351], ["Nb", 0.1441, 0.7347, 0.8739], ["O", 0.2271, 0.7826, 0.4193], ["O", 0.4677, 0.5491, 0.8097], ["O", 0.7509, 0.7051, 0.935], ["Nb", 0.2903, 0.9026, 0.5333], ["O", 0.5369, 0.6727, 0.8938], ["O", 0.7701, 0.9413, 0.9616], ["Nb", 0.8022, 0.1719, 0.4899], ["O", 0.1493, 0.9278, 0.8856], ["Nb", 0.8917, 0.398, 0.9242], ["O", 0.1699, 0.5825, 0.8466], ["O", 0.0537, 0.5267, 0.405], ["O", 0.7961, 0.4202, 0.7091], ["O", 0.1217, 0.6224, 0.9893], ["Nb", 0.4352, 0.4078, 0.7759], ["O", 0.2885, 0.108, 0.7062], ["O", 0.1657, 0.5067, 0.4682], ["O", 0.4034, 0.4259, 0.8984], ["O", 0.6299, 0.6046, 0.3942], ["O", 0.0026, 0.7272, 0.8986], ["O", 0.2375, 0.0749, 0.8449], ["O", 0.9557, 0.2393, 0.4778], ["O", 0.0105, 0.9448, 0.4118], ["Nb", 0.4117, 0.1226, 0.7409], ["O", 0.003, 0.051, 0.5953], ["O", 0.0271, 0.1278, 0.6917], ["O", 0.7903, 0.8046, 0.8764], ["Ti", 0.0102, 0.077, 0.7425], ["O", 0.8151, 0.1313, 0.5347], ["O", 0.6789, 0.2988, 0.4865], ["O", 0.7059, 0.8281, 0.4111], ["O", 0.4936, 0.3023, 0.8122], ["Nb", 0.1668, 0.1979, 0.6736], ["O", 0.2681, 0.9869, 0.9537], ["Nb", 0.7087, 0.6589, 0.8844], ["O", 0.0445, 0.2309, 0.7579], ["O", 0.0358, 0.8411, 0.652], ["O", 0.7793, 0.5819, 0.7666], ["O", 0.2151, 0.2616, 0.4758], ["Nb", 0.356, 0.7571, 0.4616], ["O", 0.4284, 0.3641, 0.4764], ["O", 0.0658, 0.4012, 0.8054], ["O", 0.8026, 0.9144, 0.6963], ["O", 0.2046, 0.7415, 0.7688], ["O", 0.0392, 0.7545, 0.4722], ["O", 0.5078, 0.2735, 0.7366], ["Nb", 0.8605, 0.8371, 0.9282], ["Nb", 0.9962, 0.5893, 0.4536], ["Nb", 0.1207, 0.1501, 0.5865], ["Nb", 0.3728, 0.1897, 0.8331], ["O", 0.5052, 0.8468, 0.4573], ["O", 0.3012, 0.8125, 0.6548], ["Nb", 0.1446, 0.3743, 0.7586], ["O", 0.2581, 0.3315, 0.406], ["O", 0.0509, 0.0198, 0.4844], ["O", 0.2034, 0.069, 0.5417], ["O", 0.7977, 0.5128, 0.89], ["O", 0.5222, 0.1242, 0.4532], ["Nb", 0.1029, 0.1804, 0.5016], ["O", 0.0339, 0.4172, 0.8927], ["O", 0.712, 0.1618, 0.713], ["O", 0.3009, 0.2781, 0.7659], ["O", 0.097, 0.0049, 0.7859], ["O", 0.224, 0.0578, 0.6316], ["Nb", 0.3342, 0.6744, 0.7998], ["Nb", 0.6178, 0.6452, 0.7819], ["Nb", 0.5622, 0.2845, 0.4489], ["O", 0.2629, 0.3212, 0.8441], ["O", 0.6462, 0.03, 0.7852], ["O", 0.4858, 0.2851, 0.9623], ["Nb", 0.1931, 0.8844, 0.6288], ["O", 0.9861, 0.3182, 0.9631], ["O", 0.677, 0.8012, 0.754], ["O", 0.7273, 0.1637, 0.8487], ["O", 0.3919, 0.8839, 0.3815], ["O", 0.4635, 0.7436, 0.7738], ["O", 0.4336, 0.1375, 0.8762], ["Ti", 0.8658, 0.1257, 0.8773], ["O", 0.8959, 0.027, 0.8282], ["O", 0.6287, 0.1177, 0.9878], ["O", 0.1289, 0.1337, 0.3859], ["O", 0.8771, 0.3771, 0.3834], ["O", 0.763, 0.2741, 0.7787], ["O", 0.956, 0.734, 0.7455], ["O", 0.06, 0.8244, 0.8273], ["O", 0.0689, 0.2574, 0.5478], ["O", 0.5748, 0.4851, 0.752], ["Ti", 0.0942, 0.8955, 0.4537], ["O", 0.1334, 0.2686, 0.6273], ["Ti", 0.0698, 0.826, 0.7736], ["O", 0.582, 0.0318, 0.3925], ["Nb", 0.6231, 0.956, 0.4366], ["O", 0.3105, 0.7707, 0.8392], ["O", 0.4888, 0.4094, 0.4107], ["O", 0.6175, 0.6116, 0.9912], ["Nb", 0.2885, 0.0342, 0.9023], ["O", 0.9771, 0.8007, 0.9656], ["O", 0.2562, 0.9107, 0.4768], ["O", 0.4346, 0.9524, 0.5423], ["O", 0.9156, 0.5012, 0.4837], ["O", 0.063, 0.9149, 0.7251], ["Nb", 0.3505, 0.3397, 0.9343], ["Nb", 0.8851, 0.5619, 0.7272], ["O", 0.9013, 0.9922, 0.9034], ["Ti", 0.1276, 0.4189, 0.8506], ["O", 0.4168, 0.9191, 0.8998], ["Nb", 0.2968, 0.4256, 0.4486], ["O", 0.8561, 0.0369, 0.7571], ["O", 0.0259, 0.1626, 0.864], ["O", 0.1835, 0.332, 0.7034], ["O", 0.2554, 0.1992, 0.9182], ["O", 0.4585, 0.7707, 0.9644], ["Ti", 0.7703, 0.119, 0.8038], ["O", 0.8238, 0.2554, 0.9096], ["Ti", 0.4197, 0.7614, 0.9167], ["O", 0.2611, 0.7073, 0.9111], ["O", 0.6708, 0.6633, 0.828]]}, "definitions": "The barrier for holes is the channel's valence edge less the insulator's, and that for electrons is the insulator's conduction edge less the channel's. By our own rule, the glass's valence edge passes over one filled level for every 20 anions, which in oxides usually puts it 0.2 to 0.7 eV under the highest, and with nitrogen can put it further. Its conduction edge passes over up to as many empty levels that are spread over fewer than ten atoms.", "notes_on_the_results": {"why_null": "Most of this design's stacks have no gap, so charge can cross their interfaces and pin the line-up. The mean barriers are left null, as are those of each stack with no gap."}, "run_times": ["r²SCAN and HSE06 on the channel's crystal in our DFT code (8 atoms): 26 s on 16 vCPUs (Intel Xeon).", "melt, quench and vibrations of the glass with PET-MAD, 6 runs (102 atoms): 1,759 to 2,333 s each on 4 vCPUs (AMD EPYC).", "r²SCAN relaxation of the glass in our DFT code, 6 runs (102 atoms): 398 to 823 s each on 16 vCPUs (AMD EPYC).", "levels of the glass in our DFT code, once with HSE06 and twice with dielectric-dependent PBE0, 6 runs (102 atoms): 441 to 710 s each on 16 vCPUs (AMD EPYC).", "melt and quench of the insulator on the channel with PET-MAD, 10 runs (223 atoms): 763 to 1,751 s each on 16 vCPUs (AMD EPYC, Intel Xeon).", "r²SCAN relaxation of the stack in our DFT code, 10 runs (223 atoms): 182 to 575 s each on 16 vCPUs (AMD EPYC, Intel Xeon)."]}